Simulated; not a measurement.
{"formula": "HfCr2Ga4", "space_group": "I4/mmm", "property": "magnetocrystalline anisotropy and orbital moments", "method": {"name": "r²SCAN with spin–orbit coupling, in the projected form, by second variation, summed by tetrahedra", "program": "dft", "known_error": "On 20 ferromagnetic metals in our tests, given their measured structures and orders, it had the measured easy direction for 16 and the anisotropy constant within a factor of two for 10, but another order can reverse its sign. r²SCAN has no unique form for spins that can tilt. On 60 random magnets with small cells, in the DFT code but with smearing, older PAW data and coarser k-meshes, the spin–orbit part in its multicollinear form, which we trust less, differed from the projected form's by a median of 21%, and had the other sign for 6. In the projected form, second variation came within 10% of self-consistent runs for 56 of the 58 of those that had both."}, "notes": ["With so heavy an element, second variation can be a third off a self-consistent result.", "The anisotropy is for 0 K, and includes the dipolar energy. We haven't tested the orbital moments against measurements.", "The remaining notes are on the crystal's structure and ground state.", "r²SCAN puts the magnetic metals Cr, Fe and Co too low in energy beside many of their compounds, so one that has been made can seem unstable, most of all where that element is among its competing phases.", "r²SCAN can give a metal moments that are too large, or that the real one lacks, and can choose the wrong order."], "values": {"anisotropy_constant_MJ_per_m3": -0.89, "anisotropy_energy_meV_per_magnetic_atom": -0.3, "easy_plane_at_right_angles_to": "c", "direction_is_clear_of_the_k_point_error": true, "orbital_moments_μB": {"spins along c": {"Cr": 0.005}, "spins along a": {"Cr": -0.009}}}, "structure": {"cell": {"a": 6.484, "c": 5.185}, "sites": [["Hf", "2a", 0, 0, 0], ["Cr", "4d", 0, 0.5, 0.25], ["Ga", "8h", 0.3045, 0.3045, 0]], "relaxed_in": "r²SCAN", "starting_structure": "a calculated one from the Alexandria database"}, "ground_state": {"method": "r²SCAN", "program": "dft", "energy_above_hull_meV_per_atom": 61, "magnetic_order": "antiferromagnetic"}, "notes_on_the_results": {"notes": ["In the calculated order, spins are opposed in all of the Cr–Cr pairs at 2.59 Å. The real crystal's pattern can be another.", "Spin–orbit coupling is added to the collinear state by second variation. In r²SCAN the spin moments within atomic spheres are Cr ±2.98 μB.", "The spins lie in the plane at right angles to c. Along c they cost 0.301 meV per magnetic atom more, so K = −0.89 MJ/m³, to within about 0.03 from the k-points and how they are summed.", "In meV per magnetic atom, the energy along a less that along c is made of −0.228 from spin–orbit coupling in second variation with smearing, +0.013 from removing the smearing and −0.087 from the dipolar fields between the atoms (without a sample's shape). Half the change in each element's spin–orbit energy is Hf −0.233, Cr −0.020, Ga +0.040. That splits what two elements cause together equally between them, and would add up to the first part if second order were exact.", "Orbital moments are means over a site's atoms, projected on orthogonalised (Löwdin) atomic orbitals, in second variation, and positive where parallel to the atom's spin.", "The dipolar part is summed over the spin density of the run without spin–orbit coupling. It leaves out each atom's field on itself, taking an atom to be all the points that lie nearest to it. With touching spheres as the atoms, it would be −0.091 meV per magnetic atom, in place of −0.087.", "In its projected form, r²SCAN sees the spin density only along the direction that is being tested, so a tilt of the spins away from that direction has no exchange field.", "The finest k-mesh has 1,792 points. The directions' energies are summed on it by tetrahedra, which have no smearing but converge more slowly with the k-mesh. The density, the spin and orbital moments and the elements' shares have a Gaussian smearing of 0.1 eV. The PAW data and the cutoff, of 528 eV, are the defaults of the DFT code."]}, "run_times": {"this_property": ["r²SCAN single point (14 atoms, 224 k-points, spin-polarised): 22 s on 8 vCPUs (Intel Xeon).", "NumPy and SciPy, dipolar sum over the spin density: 6 s on 8 vCPUs (Intel Xeon).", "r²SCAN single point with force-theorem magnetic anisotropy, continued from the converged state (14 atoms, 224 k-points, 1,792-point k-mesh for the non-self-consistent bands, spin-polarised): 4.2 min on 8 vCPUs (Intel Xeon).", "Together these used 38 vCPU-minutes."]}}